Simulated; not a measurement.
{"formula": "BaSrPuO6", "space_group": "P312", "property": "spin–orbit splittings at the band edges", "method": {"name": "r²SCAN with spin–orbit coupling", "program": "dft", "known_error": "In our tests on 11 semiconductors with no atom heavier than tellurium, r²SCAN's split-off energies were typically 5% under the measured ones (in Carrier and Wei, arXiv:cond-mat/0403409), while its gaps are usually too narrow, and its spin splittings have had only one test against measurement (Sakano et al., arXiv:1205.3005)."}, "notes": ["The bands, and so the gap, were made self-consistent with spin–orbit coupling, with no atom moved.", "Coordinates of k are in the reciprocal axes of the conventional cell.", "The remaining notes are on the crystal's structure and ground state.", "The ground state's two gaps alone don't show whether spin–orbit coupling has inverted the bands.", "Where empty 5f levels set the gap, that in r²SCAN can be far narrower than a hybrid functional's, and we haven't tested it against measurement.", "With spin–orbit coupling a gap in r²SCAN is usually too narrow, unless the bands are inverted, so it needn't be nearer the real one than the gap without."], "caution": "Some of these results are doubtful; see the notes after them.", "values": {"r²SCAN_gap_without_the_coupling_eV": 0.66, "r²SCAN_gap_with_the_coupling_eV": 0.39, "valence_top_at": "near k = (0.15, 0.01, 0)", "conduction_bottom_at": "near k = (0, 0, 0.21)", "valence_spin_splitting_meV": 99, "valence_spin_splitting_coefficient_α_eV_Å": 0.27, "conduction_spin_splitting_meV": 15}, "structure": {"cell": {"a": 6.075, "c": 5.177}, "sites": [["Ba", "1a", 0, 0, 0], ["Sr", "1d", "1/3", "2/3", 0.5], ["Pu", "1f", "2/3", "1/3", 0.5], ["O", "6l", 0.3999, 0.0594, 0.7074]], "relaxed_in": "r²SCAN", "starting_structure": "a calculated one from the Alexandria database"}, "ground_state": {"method": "r²SCAN", "program": "dft", "energy_above_hull_meV_per_atom": 162, "magnetic_order": "none"}, "notes_on_the_results": {"notes": ["r²SCAN's gap with the coupling, 0.39 eV, is well under HSE06's with spin–orbit coupling, 1.99, which can make the spin splittings many times too large.", "Without the coupling, neither edge is a threefold level that lies clear of the other bands, so no split-off energy is given.", "Spins at the valence edge: the band's two branches lie 99 meV apart. The edge lies 0.181 Å⁻¹ from Γ, where time reversal makes them meet, and 21 meV higher than the band there. Near Γ they part by 2αk, with a linear coefficient α of 0.27 eV Å across [0 0 1] and next to nothing along it. The spins point towards the point or away from it, in a radial pattern, one way where k lies along [0 0 1] and the other way where it lies across that. Their component along any one axis makes up at most 50% of their squared length, with each direction of k weighted by its splitting squared. Rashba's pattern makes up 0% of the spins' squared length, with the same weights.", "Spins at the conduction edge: the band's two branches lie 15 meV apart, with their spins along [0 0 1]. The edge is a valley away from the k-points at which time reversal makes them meet, so it has no linear coefficient."]}, "run_times": {"this_property": ["r²SCAN+SOC single point with band energies (9 atoms, 96 k-points, with a search for the band edges over many further k-points): 78 s on 16 vCPUs (Intel Xeon)."]}}